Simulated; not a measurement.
{"formula": "AgPS2", "space_group": "C2/c", "property": "electric field gradients and quadrupole couplings", "method": {"name": "r²SCAN", "program": "dft", "known_error": "In our tests on 74 crystals, 83 quadrupole couplings of various elements lay typically 10% from the measured ones, and within 25% four times in five, though small ones can be far off."}, "notes": ["The gradients are for atoms at rest. Vzz is the tensor's principal value of largest size. A coupling is the size of eQVzz/h, for the isotope's tabulated quadrupole moment Q (Stone, IAEA, INDC(NDS)-0833, 2021). A site's number counts its element's sites in the structure's order.", "The remaining notes are on the crystal's structure and ground state.", "r²SCAN puts Cu's and Ag's filled d levels too high, so such a compound's gap is typically 0.6 to 1.1 eV too narrow, and can close."], "structure": {"cell": {"a": 12.59, "b": 4.573, "c": 12.398, "beta": 90.08}, "sites": [["Ag", "4a", 0, 0, 0], ["Ag", "4e", 0, 0.3546, 0.25], ["P", "8f", 0.2238, 0.1403, 0.854], ["S", "8f", 0.0925, 0.3817, 0.9053], ["S", "8f", 0.1649, 0.0282, 0.1996]], "relaxed_in": "r²SCAN", "starting_structure": "a guess, made by putting other elements into another crystal's structure, and relaxing or resizing it with learned potentials"}, "values": {"sites": {"Ag1": {"Vzz_1e21_V_per_m2": -19.5, "asymmetry": 0.22}, "Ag2": {"Vzz_1e21_V_per_m2": -6.56, "asymmetry": 0.42}, "P": {"Vzz_1e21_V_per_m2": -11.0, "asymmetry": 0.25}, "S1": {"Vzz_1e21_V_per_m2": 14.6, "asymmetry": 0.6, "Vzz_axis": "towards a neighbouring P", "isotope": "33S", "quadrupole_coupling_size_MHz": 24.5, "highest_NQR_line_MHz": 13.0}, "S2": {"Vzz_1e21_V_per_m2": -16.2, "asymmetry": 0.69, "Vzz_axis": "at 85° to its shortest bond (to P)", "isotope": "33S", "quadrupole_coupling_size_MHz": 27.1, "highest_NQR_line_MHz": 14.6}}}, "ground_state": {"method": "r²SCAN", "program": "dft", "energy_above_hull_meV_per_atom": 80, "magnetic_order": "none"}, "notes_on_the_results": {"notes": ["By Löwdin's projections, S1's p orbital along the axis of Vzz holds 1.23 electrons, and the two across it 1.72 each on average; S2's p orbital along the axis of Vzz holds 1.79 electrons, and the two across it 1.31 each on average. These counts move charge from anions to cations, so they compare only between sites with like neighbours, and to about 0.03 electron. In our tests such counts followed large changes of a gradient, but not always those of about 10%.", "The remaining notes are on the crystal's structure and ground state.", "Another structure of this formula, one built by analogy with a form of AgAsS₂, in space group R-3, lies 12 meV per atom below the crystal."]}, "run_times": {"this_property": ["r²SCAN single point with electric field gradients (16 atoms, 108 k-points): 8 s on 16 vCPUs (AMD EPYC).", "r²SCAN single point (16 atoms, 108 k-points): 11 s on 16 vCPUs (AMD EPYC).", "Together these used 5.1 vCPU-minutes."]}}